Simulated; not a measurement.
{"material": "4 layers of InSe, stacked as AbbA CaaC AbbA BccB", "series": ["4 layers of InSe: the stacking changes"], "method": "Plane-wave PAW DFT in VASP, with static nuclei and a dipole correction, for a free-standing stack. It's relaxed in r²SCAN+rVV10 at 380 eV and 9×9 k-points, and again in each of rev-vdW-DF2, optB86b-vdW and LDA, on that method's own lattice. The lattice is the lone layer's. HSE06-D3(BJ) gives single points on the r²SCAN+rVV10 structures, at 350 eV and 6×6 k-points. Levels are generalised Kohn–Sham ones, on the mesh and the lines of symmetry, or for HSE06 on its mesh and at the main method's edges and valleys. Spin–orbit coupling is left out unless it's named, and starts with spin were tried in r²SCAN+rVV10. Each layer's type of structure is assumed, and it may never have been made in that form. The stacking is chosen, and keeps its threefold symmetry. It needn't be the lowest. The FFT grids are set by hand, so that compared runs share them, and VASP warns wherever one is under its accurate size.", "definitions": "A stacking's letters are its planes' sites from the bottom, with capitals for the anions and a space between layers. Two layers are parallel if the sites run the same way from the first plane of each to its second. The binding energy is against the layers alone on the same lattice, per area of one interface, and a spacing is between the facing planes of atoms. The potential's step is the electrostatic potential in the vacuum above less that below, and so is positive where the dipole points up. An electron's vacuum level is that much higher below than above. The polarisation is the dipole per area, which is ε₀ times the step. The moved electrons are those that cross the middle of a gap as the layers are put together.", "known_errors": ["Against measurements, r²SCAN+rVV10's mean absolute error, as a share of their mean, is 16% for the steps of BN's and four dichalcogenides' parallel stacks of 2 to 6 layers (chiefly Wang et al., arXiv:2108.07659, and Cao et al., arXiv:2407.20303; 14 values, mostly too low; 18% in changes between like cases, with 13 of 16 the right way; mark met); 0.3% for hexagonal layers' lattice constants, against their bulk crystals' (11 values, mostly too high; 2.2% in changes between like cases, with 53 of 53 the right way; mark met); 1.6% for the distances between layers' middles, against their bulk crystals' (13 values, mostly too high; 3.4% in changes between like cases, with 67 of 67 the right way; mark met). The marks are our own, and were set beforehand.", "r²SCAN+rVV10's steps are 10% off measured ones in bilayers and 20% in thicker stacks, for BN and dichalcogenides. It puts MoS₂'s above those of WS₂, MoSe₂ and WSe₂, where the one study of all four puts it lowest.", "The LDA has no long-range dispersion. Its binding energies in an early sample of bilayers differ from r²SCAN+rVV10's by 34% (144 cases, mostly below, and 50% at worst).", "Band edges and gaps weren't checked against measurements. These methods' gaps, HSE06's included, are usually under a free layer's quasiparticle gap."], "doubts": ["Some of these results are doubtful; see the notes after them."], "layers": [{"layer": "InSe", "structure": "of GaSe's type", "r²SCAN+rVV10": {"own_lattice_constant_A": 4.005, "strain_percent": 0.0, "size_of_its_own_step_V": 0.0}}], "each_layer_against_the_one_below": ["parallel", "parallel", "parallel"], "lattice_constant_A": {"r²SCAN+rVV10": 4.005, "rev-vdW-DF2": 4.035, "optB86b-vdW": 4.022, "LDA": 3.951}, "binding_energy_meV_per_A2": {"r²SCAN+rVV10": 14.88, "LDA": 10.2}, "spacings_from_the_bottom_A": {"r²SCAN+rVV10": [3.128, 3.121, 3.126], "rev-vdW-DF2": [3.014, 3.008, 3.012], "optB86b-vdW": [3.013, 3.008, 3.012], "LDA": [2.868, 2.868, 2.867]}, "potential's_step_mV": {"r²SCAN+rVV10": -0.7, "rev-vdW-DF2": -6.1, "optB86b-vdW": -7.0, "LDA": -10.6}, "methods_agree_on_its_sign": "too small to tell in some", "polarisation_pC_per_m": {"r²SCAN+rVV10": -0.006, "rev-vdW-DF2": -0.054, "optB86b-vdW": -0.062, "LDA": -0.094}, "rise_of_the_mean_potential_at_the_atoms_from_each_layer_to_the_next_mV": {"r²SCAN+rVV10": [15.8, -1.4, -14.9], "rev-vdW-DF2": [31.9, -9.3, -29.1], "rev-vdW-DF2 with spin–orbit coupling": [32.2, -9.4, -29.3], "optB86b-vdW": [30.7, -9.5, -28.4], "LDA": [38.6, -15.2, -34.6]}, "electrons_moved_up_across_each_gap_1e12_per_cm2": {"r²SCAN+rVV10": [-0.45, 0.32, 0.42]}, "gap_eV": {"r²SCAN+rVV10": 1.176, "rev-vdW-DF2": 0.6, "rev-vdW-DF2 with spin–orbit coupling": 0.583, "optB86b-vdW": 0.675, "LDA": 0.677, "HSE06": 1.509}, "valence_and_conduction_edges_against_the_vacuum_above_eV": {"r²SCAN+rVV10": [-5.719, -4.543], "rev-vdW-DF2": [-5.634, -5.034], "rev-vdW-DF2 with spin–orbit coupling": [-5.608, -5.025], "optB86b-vdW": [-5.608, -4.933], "LDA": [-5.55, -4.873], "HSE06": [-5.925, -4.416]}, "their_places": {"r²SCAN+rVV10": ["0.11 of the way from Γ to K, with 15%, 36%, 35% and 15% on the layers from the bottom", "Γ, with 20%, 29%, 30% and 21% on the layers from the bottom"], "rev-vdW-DF2 with spin–orbit coupling": ["0.15 of the way from Γ to K, with 15%, 34%, 35% and 16% on the layers from the bottom", "Γ, with 23%, 25%, 27% and 25% on the layers from the bottom"], "HSE06": ["0.11 of the way from Γ to K, with 14%, 36%, 35% and 14% on the layers from the bottom", "Γ, with 19%, 29%, 31% and 20% on the layers from the bottom"]}, "r²SCAN+rVV10_structure": {"cell_A": [[3.4685, -2.0026, 0.0], [3.4685, 2.0026, 0.0], [0.0, 0.0, 45.0]], "fractional_positions": {"Se": "0.0000 0.0000 0.1582; 0.0000 0.0000 0.2770; 0.6667 0.6667 0.3465; 0.6667 0.6667 0.4653; 0.0000 0.0000 0.5347; 0.0000 0.0000 0.6535; 0.3333 0.3333 0.7230; 0.3333 0.3333 0.8418", "In": "0.3333 0.3333 0.1866; 0.3333 0.3333 0.2486; 0.0000 0.0000 0.3750; 0.0000 0.0000 0.4369; 0.3333 0.3333 0.5631; 0.3333 0.3333 0.6251; 0.6667 0.6667 0.7514; 0.6667 0.6667 0.8133"}}, "notes_on_the_results": {"doubts": ["At HSE06's coarser settings r²SCAN+rVV10's step is 0.1 mV, in place of -0.7, so HSE06's isn't given."]}, "run_times": ["r²SCAN+rVV10 relaxation in VASP, 3 runs (4 atoms): 139 to 314 s each on 8 vCPUs (AMD EPYC, Intel Xeon).", "r²SCAN+rVV10 relaxation in VASP (16 atoms): 1,249 s on 16 vCPUs (AMD EPYC).", "r²SCAN+rVV10 single point and bands in VASP (16 atoms): 726 s on 32 vCPUs (AMD EPYC).", "rev-vdW-DF2 relaxation in VASP, 2 runs (4 atoms): 170 to 203 s each on 8 vCPUs (AMD EPYC).", "rev-vdW-DF2 relaxation in VASP (16 atoms): 501 s on 16 vCPUs (AMD EPYC).", "rev-vdW-DF2 single point and bands in VASP (16 atoms): 380 s on 16 vCPUs (AMD EPYC).", "rev-vdW-DF2 single point and bands with spin–orbit coupling in VASP (16 atoms): 1,520 s on 32 vCPUs (AMD EPYC).", "optB86b-vdW relaxation in VASP, 2 runs (4 atoms): 135 to 178 s each on 8 vCPUs (AMD EPYC).", "optB86b-vdW relaxation in VASP (16 atoms): 393 s on 16 vCPUs (Intel Xeon).", "optB86b-vdW single point and bands in VASP (16 atoms): 570 s on 16 vCPUs (AMD EPYC).", "LDA relaxation in VASP, 2 runs (4 atoms): 49 to 68 s each on 8 vCPUs (AMD EPYC).", "LDA relaxation in VASP (16 atoms): 464 s on 16 vCPUs (Intel Xeon).", "LDA single point and bands in VASP (16 atoms): 243 s on 16 vCPUs (AMD EPYC).", "r²SCAN+rVV10 single points with spin in VASP (16 atoms): 1,917 s on 16 vCPUs (AMD EPYC).", "r²SCAN+rVV10 single points of the layers, together and alone, in VASP (16 atoms): 805 s on 16 vCPUs (AMD EPYC).", "HSE06-D3(BJ) single point in VASP (16 atoms): 2,095 s on 32 vCPUs (Intel Xeon)."]}